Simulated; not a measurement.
{"formula": "CoPd2Pt", "space_group": "P4mm", "property": "surface energy and work function", "of": {"face": "(1 0 0)", "termination": "half a plane of PdPt, with CoPd at 1.36 Å beneath it as cut"}, "method": {"name": "r²SCAN on a slab", "program": "dft", "known_error": "In our r²SCAN tests on four faces of Fe and Ni, work functions were 0.25 to 1.0 eV too low, and Fe's mean surface energy matched measurement; other magnets' are untested."}, "notes": ["The slab was started in the crystal's magnetic order, and no other was tried at the face.", "The surface stress is rough: in our test on one face of a metal, it went from 0.8 to 1.9 N/m with the mesh and the thickness.", "The moments are sizes, for each element's outermost atoms, however deep those lie. Each is within a sphere whose radius is about 0.4 of its atom's shortest bond, so a change in that bond at the face changes the value by that alone.", "The cut leaves half of one plane on each side, and a face that ends in a whole plane can have very different values.", "The cut breaks 19.2 Pd–Pd (2.71 to 2.81 Å), 9.6 Co–Pd (2.62 Å), 9.6 Co–Pt (2.61 Å), 9.6 Pd–Pt (2.82 Å), 4.8 Co–Co (2.71 Å) and 4.8 Pt–Pt (2.71 Å) bonds per nm², for the two new faces together.", "The slab is bare and stoichiometric. A learned potential (PET-OMat) chose its cut and starting positions, from which r²SCAN relaxed it. A reconstruction may have been missed, and no other thickness was tried.", "The values leave out spin–orbit coupling.", "The remaining notes are on the crystal's structure and ground state.", "r²SCAN puts the magnetic metals Cr, Fe and Co too low in energy beside many of their compounds, so one that has been made can seem unstable, most of all where that element is among its competing phases.", "r²SCAN can give a metal moments that are too large, or that the real one lacks, and can choose the wrong order."], "values": {"surface_energy_J_per_m2": 1.88, "work_function_eV": 4.75, "tensile_surface_stress_averaged_over_directions_N_per_m": 0.9, "outer_atoms_move_out_from_slab_middle_A": {"Pd": -0.14, "Pt": -0.18}, "moment_within_spheres_of_topmost_atoms_μB": {"Pt": 0.36, "Pd": 0.34, "Co": 2.28}, "their_moment_within_spheres_in_the_crystal_μB": {"Pt": 0.36, "Pd": 0.37, "Co": 2.27}}, "structure": {"cell": {"a": 2.713, "c": 7.678}, "sites": [["Co", "1a", 0, 0, 0], ["Pd", "1a", 0, 0, 0.4997], ["Pd", "1b", 0.5, 0.5, 0.2325], ["Pt", "1b", 0.5, 0.5, 0.7695]], "relaxed_in": "r²SCAN", "starting_structure": "a calculated one from the Alexandria database", "slab": {"atoms": 32, "thickness_A": 10.9, "surface_cell": {"a": 2.71, "b": 15.36, "gamma": 90.0}}}, "ground_state": {"method": "r²SCAN", "program": "dft", "energy_above_hull_meV_per_atom": 5, "magnetic_order": "ferromagnetic"}, "notes_on_the_results": {"notes": ["Another cut of this face gives 1.91 J/m², as the mean of its two sides.", "Another cut of this face gives 1.9 J/m²."]}, "run_times": {"this_property": ["The learned potential PET-OMat, first guess at the structure, which DFT may not use (4 atoms): 8 s on 4 vCPUs (Intel Xeon).", "The learned potential PET-OMat, screening and relaxations of candidate slabs, 3 runs (at most 96 atoms): from 26 s (1 face) to 2.1 min (14 faces) on 16 vCPUs (AMD EPYC), summing to 3.1 min.", "r²SCAN relaxation in a fixed cell, 6 runs (spin-polarised, cell with vacuum): from 26 s (8 atoms, 196 k-points, 4 steps) to 2.6 min (32 atoms, 42 k-points, 6 steps) on 16 vCPUs, summing to 9.8 min.", "r²SCAN single point, 4 runs (spin-polarised): from 79 s (4 atoms, 3,600 k-points) to 4.0 min (4 atoms, 3,640 k-points) on 4 vCPUs (Intel Xeon), summing to 12 min.", "r²SCAN single point, 6 runs (spin-polarised): from 54 s (16 atoms, 140 k-points, cell with vacuum) to 4.0 min (32 atoms, 80 k-points, cell with vacuum) on 16 vCPUs, summing to 12 min.", "Together these used 7.4 vCPU-hours.", "These runs were for 6 cuts of its faces together."]}}